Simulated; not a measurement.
{"formula": "Zr2Ni4AlSb", "space_group": "P-3m1", "property": "orbital make-up of the electronic states", "method": {"name": "r²SCAN, with Löwdin's projections of the states", "program": "our DFT code", "known_error": "In our tests on 61 crystals, our DFT code and VASP agreed within 0.05 eV on a centre and 1 point on a share nine times in ten, but another choice of orbitals often changes a share by 10 to 60% of itself, and typically moves a centre by 0.1 eV, or by 0.3 for an early metal's d and 0.7 for a metal's p."}, "notes": ["Our DFT code projects the states on free atoms' orbitals, made orthogonal by Löwdin's method, and our own script averages over energy, so counts and shares are approximate.", "A shell's centre is the mean energy of the middle 80% of its filled states, over all its element's atoms, and its marks are the means around their 10% and 90% points. Its count includes its share of the bonds, so a formally empty shell has one too.", "Energies are from the Fermi level, and states are counted down to −12 eV, or −17 for Zr 4d, Al 3p, Sb 5s and Sb 5p. A shell may have gaps between its marks, so its centre is a mean and needn't be a level. Weight in a distant band can pull a mark far out, and the centre too.", "Densities of states are of both spins, and are converged to about 5%, except beside narrow peaks and in dips. Those at the Fermi level are averaged over about 0.1 eV, so beside a steep edge they take in its tail.", "The rest of the states lies in shells that aren't named, such as most elements' outer s, or in no orbital, as between the atoms. Most metals' empty p shells aren't projected on, so their neighbours' counts and shares take in part of that weight.", "These states are calculated without spin–orbit coupling, which would split Sb 5p."], "values": {"filled_shells": {"Zr 4d": {"electrons_per_atom": 3.1, "centre_eV": -2.5, "lower_mark_eV": -5.4, "upper_mark_eV": -0.5}, "Ni 3d": {"electrons_per_atom": 8.9, "centre_eV": -2.13, "lower_mark_eV": -3.5, "upper_mark_eV": -1.1}, "Al 3p": {"electrons_per_atom": 2.5, "centre_eV": -2.96, "lower_mark_eV": -5.5, "upper_mark_eV": -0.5}, "Sb 5s": {"electrons_per_atom": 1.5, "centre_eV": -10.87, "lower_mark_eV": -11.8, "upper_mark_eV": -6.4}, "Sb 5p": {"electrons_per_atom": 3.7, "centre_eV": -4.41, "lower_mark_eV": -6.6, "upper_mark_eV": -1.0}}, "states_at_the_fermi_level_per_eV_per_atom": 0.55, "mean_states_per_eV_per_atom_in_ranges_from_the_fermi_level": {"−1.5 to 0 eV": 1.05, "−0.3 to 0 eV": 0.54, "0 to 0.3 eV": 0.45, "0 to 1.5 eV": 0.35}, "shares_at_the_fermi_level_percent": {"Ni 3d": 46, "Zr 4d": 33, "Sb 5p": 8, "Al 3p": 5, "the rest": 8}, "states_at_the_fermi_level_per_eV_per_atom_of_its_element": {"Zr 4d": 0.73, "Ni 3d": 0.5, "Al 3p": 0.23, "Sb 5s": 0.017, "Sb 5p": 0.35}}, "structure": {"cell": {"a": 4.138, "c": 8.188}, "sites": [["Zr", "2d", "1/3", "2/3", 0.2415], ["Ni", "2d", "1/3", "2/3", 0.6006], ["Ni", "2d", "1/3", "2/3", 0.9208], ["Al", "1a", 0, 0, 0], ["Sb", "1b", 0, 0, 0.5]], "relaxed_in": "r²SCAN", "starting_structure": "a calculated one from the Open Quantum Materials Database"}, "ground_state": {"method": "r²SCAN", "program": "our DFT code", "energy_above_hull_meV_per_atom": 25, "magnetic_order": "none"}, "notes_on_the_results": {"notes": ["Within 1.5 eV of the Fermi level the density of states, per eV and atom and averaged over about 0.1 eV, is highest (2.20) at −1.40 eV. Within 1.5 eV of the Fermi level it is lowest (0.19) at +1.25 eV."]}, "run_times": {"this_property": ["Our DFT code, r²SCAN single point with density of states (8 atoms, 500 k-points, 2,592-point k-mesh for the density of states): 16 s on 16 vCPUs (AMD EPYC)."]}}